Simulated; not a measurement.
{"formula": "MnFe15", "space_group": "Pm-3m", "property": "phonon spectrum", "method": {"name": "harmonic phonons by finite displacements in r²SCAN", "program": "The DFT code for the forces and phonopy 4.13 for the interpolation, with our own scripts for the force constants and sums", "known_error": "In our tests on crystals that r²SCAN makes magnetic metals, the highest optical frequency at Γ, without any longitudinal shift, was typically 4% from the measured one and at worst 19% (12 crystals), but it gave a stable ferromagnet (hcp Co) a large imaginary mode in two programs."}, "notes": ["The force constants are from frozen waves at 4 distinct wavevectors, on a superlattice that is at least 11 Å across.", "The electrons are smeared by 0.15 eV, which weakens any anomaly that comes from the Fermi surface.", "The sums over the modes are given whether or not the crystal survives to each temperature, and leave out anharmonicity, thermal expansion, the electrons' part and the spins' part.", "The forces are those of its calculated ferrimagnetic order at 0 K.", "The k-points can move a metal's low modes far: in our tests a denser mesh raised one by half in one metal, and made a large imaginary one real in another.", "An instability that the Fermi surface causes between the calculated wavevectors could be missed, as could a weak one to a uniform strain.", "The Debye temperature is that of a Debye spectrum with the same mean frequency, and can lie far from the usual one, which rests on the sound waves.", "The dispersion's lines are in the reciprocal axes of the conventional cell, and run from Γ up to the wave that doubles the primitive cell. A point with * is interpolated, which is least sure for the lowest branches, and can make a real mode imaginary.", "The remaining notes are on the crystal's structure and ground state.", "r²SCAN puts the magnetic metals Cr, Fe and Co too low in energy beside many of their compounds, so one that has been made can seem unstable, most of all where that element is among its competing phases.", "r²SCAN can give a metal moments that are too large, or that the real one lacks, and can choose the wrong order."], "values": {"has_imaginary_modes": false, "highest_frequency_cm-1": 307, "optical_frequencies_at_gamma_cm-1": [149, 149, 149, 161, 161, 161, 184, 184, 184, 193, 193, 193, 194, 194, 194, 209, 209, 209, 222, 222, 222, 232, 233, 233, 243, 243, 243, 246, 246, 246, 250, 250, 251, 251, 251, 253, 298, 298, 298, 300, 300, 300, 307, 307, 307], "frequencies_at_zone_boundary_cm-1": {"M": [102, 102, 105, 111, 141, 144, 144, 149, 170, 175, 175, 175, 176, 176, 179, 179, 215, 215, 218, 218, 221, 222, 222, 222, 227, 229, 229, 229, 229, 231, 238, 238, 250, 258, 261, 261, 286, 287, 287, 288, 289, 289, 290, 296, 300, 303, 303, 305], "X": [105, 105, 105, 105, 146, 151, 163, 163, 170, 172, 175, 175, 175, 178, 189, 189, 192, 192, 204, 207, 207, 208, 208, 211, 214, 221, 222, 223, 232, 241, 262, 262, 266, 268, 268, 278, 282, 282, 284, 284, 284, 285, 285, 286, 286, 296, 304, 304], "R": [148, 148, 148, 152, 152, 152, 154, 154, 154, 158, 158, 158, 158, 158, 159, 159, 191, 191, 191, 194, 202, 202, 202, 218, 250, 250, 250, 251, 253, 253, 253, 260, 260, 260, 272, 273, 273, 273, 274, 274, 276, 276, 276, 282, 282, 293, 293, 293]}, "dispersion_cm-1": {"(ζ, 0, 0)": {"ζ = 0": [0, 0, 0, 149, 149, 149, 161, 161, 161, 184, 184, 184, 193, 193, 193, 194, 194, 194, 209, 209, 209, 222, 222, 222, 232, 233, 233, 243, 243, 243, 246, 246, 246, 250, 250, 251, 251, 251, 253, 299, 299, 299, 300, 300, 300, 307, 307, 307], "ζ = 1/4*": [55, 55, 76, 150, 150, 156, 156, 157, 164, 169, 169, 184, 184, 186, 186, 190, 199, 199, 210, 212, 215, 215, 219, 219, 223, 225, 227, 228, 236, 236, 239, 242, 261, 262, 262, 263, 267, 268, 268, 293, 293, 295, 295, 295, 296, 303, 306, 306], "ζ = 1/2": [105, 105, 105, 105, 146, 151, 163, 163, 170, 172, 175, 175, 175, 178, 189, 189, 192, 192, 204, 207, 207, 208, 208, 211, 214, 221, 222, 223, 232, 241, 262, 262, 266, 268, 268, 278, 282, 282, 284, 284, 284, 285, 285, 286, 286, 296, 304, 304]}, "(ζ, ζ, 0)": {"ζ = 0": [0, 0, 0, 149, 149, 149, 161, 161, 161, 184, 184, 184, 193, 193, 193, 194, 194, 194, 209, 209, 209, 222, 222, 222, 232, 233, 233, 243, 243, 243, 246, 246, 246, 250, 250, 251, 251, 251, 253, 299, 299, 299, 300, 300, 300, 307, 307, 307], "ζ = 1/4*": [48, 77, 122, 140, 142, 146, 156, 158, 162, 167, 169, 172, 177, 179, 184, 200, 203, 204, 204, 207, 215, 220, 220, 224, 225, 226, 230, 233, 235, 236, 239, 239, 243, 266, 268, 271, 272, 275, 280, 282, 289, 292, 293, 294, 299, 301, 304, 306], "ζ = 1/2": [102, 102, 105, 111, 141, 144, 144, 149, 170, 175, 175, 175, 176, 176, 179, 179, 215, 215, 218, 218, 221, 222, 222, 222, 227, 229, 229, 229, 229, 231, 238, 238, 250, 258, 261, 261, 286, 287, 287, 288, 289, 289, 290, 296, 300, 303, 303, 305]}, "(ζ, ζ, ζ)": {"ζ = 0": [0, 0, 0, 149, 149, 149, 161, 161, 161, 184, 184, 184, 193, 193, 193, 194, 194, 194, 209, 209, 209, 222, 222, 222, 232, 233, 233, 243, 243, 243, 246, 246, 246, 250, 250, 251, 251, 251, 253, 299, 299, 299, 300, 300, 300, 307, 307, 307], "ζ = 1/4*": [75, 75, 139, 140, 140, 150, 155, 155, 155, 163, 170, 170, 178, 181, 181, 190, 201, 201, 206, 207, 207, 211, 211, 218, 237, 237, 237, 239, 239, 240, 244, 244, 249, 259, 262, 262, 280, 280, 281, 286, 286, 286, 293, 295, 295, 299, 304, 304], "ζ = 1/2": [148, 148, 148, 152, 152, 152, 154, 154, 154, 158, 158, 158, 158, 158, 159, 159, 191, 191, 191, 194, 202, 202, 202, 218, 250, 250, 250, 251, 253, 253, 253, 260, 260, 260, 272, 273, 273, 273, 274, 274, 276, 276, 276, 282, 282, 293, 293, 293]}}, "density_of_states": {"bin_width_cm-1": 20, "percent_of_modes": [0, 0, 0, 1, 1, 2, 4, 7, 11, 11, 10, 12, 10, 10, 16, 5]}, "mean_frequency_cm-1": 219, "mean_frequency_by_element_cm-1": {"Mn": 203, "Fe": 220}, "debye_temperature_of_the_mean_frequency_K": 420, "widest_gap_cm-1": 0, "zero_point_energy_meV_per_atom": 40.7, "vibrational_free_energy_meV_per_atom": {"50 K": 41, "100 K": 39, "200 K": 27, "298 K": 5, "600 K": -105, "1000 K": -309}, "vibrational_entropy_J_per_K_mol_atoms": {"50 K": 1.0, "100 K": 5.9, "200 K": 17.3, "298 K": 25.9, "600 K": 42.4, "1000 K": 55.0}, "isochoric_heat_capacity_J_per_K_mol_atoms": {"50 K": 3.0, "100 K": 11.9, "200 K": 20.2, "298 K": 22.6, "600 K": 24.3, "1000 K": 24.7}, "isochoric_specific_heat_at_298_K_J_per_g_K": 0.406, "mean_on_site_force_constant_N_per_m": {"Mn": 143, "Fe": 171}, "rms_displacement_along_one_axis_at_298_K_Å": {"Mn": 0.07, "Fe": 0.066}, "rms_displacement_along_one_axis_at_0_K_Å": {"Mn": 0.041, "Fe": 0.039}}, "structure": {"cell": {"a": 5.732}, "sites": [["Mn", "1a", 0, 0, 0], ["Fe", "1b", 0.5, 0.5, 0.5], ["Fe", "3c", 0, 0.5, 0.5], ["Fe", "3d", 0.5, 0, 0], ["Fe", "8g", 0.2528, 0.2528, 0.2528]], "relaxed_in": "r²SCAN", "starting_structure": "a guess, made by putting other elements into another crystal's structure, and relaxing or resizing it with learned potentials"}, "ground_state": {"method": "r²SCAN", "program": "dft", "energy_above_hull_meV_per_atom": 25, "magnetic_order": "ferrimagnetic"}, "notes_on_the_results": {"notes": ["The zone's boundary is listed only where a wave doubles the cell. The softest mode there has 86% of its kinetic energy on Fe and 14% on Mn.", "The spectrum has no gap wider than 6 cm⁻¹."]}, "run_times": {"this_property": ["r²SCAN single point (16 atoms, 432 k-points, spin-polarised): 37 s on 4 vCPUs (AMD EPYC).", "r²SCAN single point, 19 runs (spin-polarised): from 85 s (16 atoms, 432 k-points) to 23 min (32 atoms, 216 k-points) on 16 vCPUs, summing to 2.3 h.", "phonopy, phonon spectrum and thermal properties from given force constants (16 atoms): 3 s on 4 vCPUs (Intel Xeon).", "phonopy, phonon density of states from given force constants (16 atoms): 2 s on 4 vCPUs (Intel Xeon).", "phonopy, phonon dispersion from given force constants (16 atoms): 2 s on 4 vCPUs (Intel Xeon).", "Together these used 37 vCPU-hours."]}}